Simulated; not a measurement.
{"formula": "VFeZn", "space_group": "P3m1", "property": "orbital make-up of the electronic states", "method": {"name": "r²SCAN, with Löwdin's projections of the states", "program": "our DFT code", "known_error": "In our tests on 61 crystals, our DFT code and VASP agreed within 0.05 eV on a centre and 1 point on a share nine times in ten, but another choice of orbitals often changes a share by 10 to 60% of itself, and typically moves a centre by 0.1 eV, or by 0.3 for an early metal's d and 0.7 for a metal's p."}, "notes": ["Our DFT code projects the states on free atoms' orbitals, made orthogonal by Löwdin's method, and our own script averages over energy, so counts and shares are approximate.", "A shell's centre is the mean energy of the middle 80% of its filled states, over all its element's atoms, and its marks are the means around their 10% and 90% points. Its count includes its share of the bonds, so a formally empty shell has one too.", "In our tests against measurement (in arXiv:1505.05245 and arXiv:2007.11150), r²SCAN put the d states of Zn and Cd 1.6 to 3.2 eV too high.", "Energies are from the Fermi level, and states are counted down to −12 eV, or −17 for V 3d and Zn 3d. A shell may have gaps between its marks, so its centre is a mean and needn't be a level. Weight in a distant band can pull a mark far out, and the centre too.", "Densities of states are of both spins, and are converged to about 5%, except beside narrow peaks and in dips. Those at the Fermi level are averaged over about 0.1 eV, so beside a steep edge they take in its tail.", "The rest of the states lies in shells that aren't named, such as most elements' outer s, or in no orbital, as between the atoms. Most metals' empty p shells aren't projected on, so their neighbours' counts and shares take in part of that weight.", "The remaining notes are on the crystal's structure and ground state.", "r²SCAN puts the magnetic metals Cr, Fe and Co too low in energy beside many of their compounds, so one that has been made can seem unstable, most of all where that element is among its competing phases.", "r²SCAN can give a metal moments that are too large, or that the real one lacks, and can choose the wrong order."], "structure": {"cell": {"a": 4.188, "c": 2.509}, "sites": [["V", "1a", 0, 0, 0], ["Fe", "1b", "1/3", "2/3", 0.2702], ["Zn", "1c", "2/3", "1/3", 0.5793]], "relaxed_in": "r²SCAN", "starting_structure": "a calculated one from the Alexandria database"}, "values": {"filled_shells": {"V 3d": {"electrons_per_atom": 4.1, "centre_eV": -1.73, "lower_mark_eV": -4.1, "upper_mark_eV": -0.4}, "Fe 3d": {"electrons_per_atom": 6.8, "centre_eV": -2.52, "lower_mark_eV": -4.1, "upper_mark_eV": -0.9}, "Zn 3d": {"electrons_per_atom": 9.9, "centre_eV": -7.45, "lower_mark_eV": -7.8, "upper_mark_eV": -7.0}}, "states_at_the_fermi_level_per_eV_per_atom": 0.53, "mean_states_per_eV_per_atom_in_ranges_from_the_fermi_level": {"−1.5 to 0 eV": 0.97, "−0.3 to 0 eV": 0.55, "0 to 0.3 eV": 0.43, "0 to 1.5 eV": 0.68}, "shares_at_the_fermi_level_percent": {"V 3d": 61, "Fe 3d": 22, "Zn 3d": 1, "the rest": 17}, "states_at_the_fermi_level_per_eV_per_atom_of_its_element": {"V 3d": 0.96, "Fe 3d": 0.34, "Zn 3d": 0.015}}, "ground_state": {"method": "r²SCAN", "program": "our DFT code", "energy_above_hull_meV_per_atom": 94, "magnetic_order": "ferrimagnetic"}, "notes_on_the_results": {"notes": ["Within 1.5 eV of the Fermi level the density of states, per eV and atom and averaged over about 0.1 eV, is highest (1.53) at −1.10 eV. Within 1.5 eV of the Fermi level it is lowest (0.35) at +0.30 eV."]}, "run_times": {"this_property": ["Our DFT code, r²SCAN single point with density of states (3 atoms, 1,400 k-points, 8,424-point k-mesh for the density of states, spin-polarised): 2.0 min on 4 vCPUs (Intel Xeon)."]}}